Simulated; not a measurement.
{"formula": "AgGeTaO5", "space_group": "C2/c", "property": "dielectric response", "method": {"name": "r²SCAN perturbation theory, at 0 K", "program": "dft"}, "notes": ["The indices and the reflectance, at normal incidence, hold well below the gap and above the vibrations, and the polarisability is by Clausius and Mossotti's relation. A single permittivity is a mean over directions, and the single index and the reflectance follow from the mean electronic permittivity. The principal indices are listed lowest first, and the birefringence is their spread.", "Tensors have x along a and y in the plane of a and b, and a Born tensor is that of the atom at its site's listed position, with a row for each direction of the field. An element's sites are numbered in the structure's order.", "The listed frequencies are harmonic, at Γ and transverse, with each degenerate set given once. Stability away from Γ wasn't calculated.", "The values leave out spin–orbit coupling.", "The remaining notes are on the crystal's structure and ground state.", "r²SCAN puts Cu's and Ag's filled d levels too high, so such a compound's gap is typically 0.8 to 1.5 eV too narrow, and can close."], "caution": "Some of these results are doubtful; see the notes after them.", "values": {"static_permittivity": null, "electronic_permittivity": 4.3, "ionic_permittivity": null, "refractive_index": 2.07, "principal_refractive_indices": [2.039, 2.051, 2.126], "birefringence": 0.088, "reflectance_below_the_gap": 0.122, "electronic_polarisability_Å3_per_formula_unit": 13.1, "static_permittivity_tensor": null, "electronic_permittivity_tensor": [[4.18, 0, -0.09], [0, 4.21, 0], [-0.09, 0, 4.5]], "born_charges_e": [{"site": "Ag", "mean": 1.41, "tensor": [[1.45, 0, 0.19], [0, 1.51, 0], [0.25, 0, 1.27]]}, {"site": "Ge", "mean": 3.94, "tensor": [[3.78, 0, 0.7], [0, 4.38, 0], [-0.21, 0, 3.66]]}, {"site": "Ta", "mean": 7.43, "tensor": [[7.03, 0.34, -1.16], [0.67, 6.51, -0.06], [-0.1, 0.61, 8.76]]}, {"site": "O1", "mean": -3.09, "tensor": [[-2.02, 0, 2.03], [0, -1.68, 0], [1.95, 0, -5.57]]}, {"site": "O2", "mean": -2.36, "tensor": [[-1.77, 0.26, 0.23], [0.05, -3.22, -0.94], [0.18, -1.0, -2.1]]}, {"site": "O3", "mean": -2.49, "tensor": [[-3.35, -0.89, -1.11], [-1.04, -2.15, -0.49], [-1.13, -0.49, -1.96]]}], "infrared_active_frequencies_cm-1": [17, 49, 89, 99, 125, 132, 167, 208, 221, 226, 232, 248, 266, 308, 356, 365, 388, 436, 446, 509, 689, 703, 737, 849], "permittivity_that_each_adds": null, "other_optical_frequencies_cm-1": [33, 40, 89, 101, 133, 152, 212, 231, 300, 308, 331, 373, 415, 416, 477, 485, 710, 744, 749, 905, 942], "highest_polar_longitudinal_frequency_cm-1": 876}, "structure": {"cell": {"a": 6.909, "b": 9.01, "c": 7.466, "beta": 115.14}, "sites": [["Ag", "4e", 0, 0.3285, 0.25], ["Ge", "4e", 0, 0.6841, 0.25], ["Ta", "4a", 0, 0, 0], ["O", "4e", 0, 0.0629, 0.25], ["O", "8f", 0.0953, 0.2036, 0.6129], ["O", "8f", 0.199, 0.4345, 0.9091]], "relaxed_in": "r²SCAN", "starting_structure": "a calculated one from the Open Quantum Materials Database"}, "ground_state": {"method": "r²SCAN", "program": "dft", "energy_above_hull_meV_per_atom": 9, "magnetic_order": "none"}, "notes_on_the_results": {"notes": ["The static permittivity is too unsure to count as a result. A polar vibration, at 17 cm⁻¹, is too near zero to tell whether the crystal would distort, since for such a vibration a real frequency under 21 cm⁻¹ can't be told from an imaginary one. As calculated, the static permittivity would be 15.6 along b, and from 20.2 to 469 in the plane of a and c, with a mean of 168. The polar vibrations' mean frequency, weighted by what each adds and taken over inverse squares, is only roughly 19 cm⁻¹.", "The lowest optical vibration's kinetic energy is 42% Ag, 22% Ta, 18% Ge and 18% O, and the highest one's 96% O.", "The structure's symmetry forbids piezoelectricity."], "on_the_method": {"known_error": "In our tests against measurements, in r²SCAN, electronic permittivities under 5, in transition metals' compounds, were typically 10% off (4 crystals)."}}, "run_times": {"this_property": ["r²SCAN DFPT Γ-point phonons, permittivity and Born charges with their ground state (16 atoms, 84 k-points, further k-points of its own for the field's response): 50 s on 16 vCPUs (AMD EPYC)."]}}